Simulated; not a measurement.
{"formula": "AlSb", "space_group": "F-43m", "property": "a first look at the mean thermal expansion and, from orthorhombic up, each axis's", "method": {"name": "quasi-harmonic phonons in a learned potential, starting from the crystal as relaxed in r²SCAN+rVV10", "program": "the learned potential PET-OMAD", "settings": {"potential": "PET-OMAD"}, "run_in": "PET-OMAD", "by_quantity": ["bulk modulus: PET-OMAD, Reuss's bound at 300 K, on a structure that the potential relaxed and DFT didn't", "Grüneisen parameter, linear thermal expansion: PET-OMAD, quasi-harmonic to first order, on a structure that the potential relaxed and DFT didn't, at 300 K", "heat capacity: PET-OMAD, quasi-harmonic to first order, at constant pressure, on a structure that the potential relaxed and DFT didn't, at 300 K", "mean linear thermal expansion: PET-OMAD, quasi-harmonic to first order, on a structure that the potential relaxed and DFT didn't"], "in_general": "The potential, not DFT, relaxes the crystal, whose phonons are calculated with it pulled and pushed. Grüneisen's relation gives the expansion, at the volume of 0 K. A potential's phonons can change erratically with strain. Which axis expands most is often wrong. The potential gives the forces and stresses. Our own scripts relax the crystal and take its compliance and force constants by finite differences, phonopy interpolates those, and the scripts sum over the modes.", "caveats": ["This first-order formula was chosen here over the full quasi-harmonic one because it matched measured expansions better, and this crystal may have been among those compared."]}, "values": {"mean_linear_thermal_expansion_at_300_K_by_a_learned_potential_in_10⁻⁶/K": 2.3, "mean_linear_thermal_expansion_from_300_to_1000_K_by_a_learned_potential_in_10⁻⁶/K": 2.9, "mean_Grüneisen_parameter_at_300_K_by_a_learned_potential": 0.27, "thermal_pressure_coefficient_at_300_K_by_a_learned_potential_in_MPa/K": 0.35, "Reuss_bulk_modulus_at_300_K_by_a_learned_potential_in_GPa": "51.1 (and 51.6 at 0 K without vibrations)", "heat_capacity_at_constant_pressure_at_300_K_by_a_learned_potential_in_J/(K·mol_of_atoms)": 22.8, "thermal_expansion_along_a_at_300_K_by_a_learned_potential_in_10⁻⁶/K": 2.3, "thermal_expansion_along_b_at_300_K_by_a_learned_potential_in_10⁻⁶/K": 2.3, "thermal_expansion_along_c_at_300_K_by_a_learned_potential_in_10⁻⁶/K": 2.3}, "structure": {"cell": {"a": 6.159}, "sites": [["Al", "4a", 0, 0, 0], ["Sb", "4c", 0.25, 0.25, 0.25]], "relaxed_in": "r²SCAN+rVV10", "starting_structure": "a measured one from the Crystallography Open Database"}, "notes_on_the_results": {"notes": ["Thermal expansion, quasi-harmonic to first order, in the learned potential PET-OMAD, which learned PBEsol. The potential itself relaxed the crystal, to 29.20 Å³ per atom, and every value here is for that structure, which DFT didn't relax. The phonons are on a dense mesh, with the crystal pulled and pushed a little. It leaves out electrons, spins, defects, melting and other changes of phase, and any anharmonicity beyond the modes' shift with strain.", "At 300 K the mean linear coefficient is 2.3 × 10⁻⁶/K. The mean coefficient is −1.3 at 100 K, 1.3 at 200 K, 2.7 at 400 K, 2.8 at 500 K, 3.0 at 700 K, 3.1 at 1000 K and 3.2 at 1300 K, and averages 2.9 from 300 to 1000 K. The modes and the stiffness are kept as at 0 K, so a real crystal's coefficient usually rises further when hot.", "At 300 K the coefficient is the mean Grüneisen parameter, 0.27, times the heat capacity, 1.29 J/(K cm³), over three times the bulk modulus, 51.1 GPa by Reuss's bound, all at the volume that zero-point motion gives at 0 K. The first two multiply to the thermal pressure coefficient, by which the pressure rises at fixed volume: 0.35 MPa/K.", "The lower half of the modes, at 90 cm⁻¹ on average and with 87% of their kinetic energy on Sb, have a Grüneisen parameter of −0.62, and add −2.8 × 10⁻⁶/K to the mean coefficient. For the upper half (304 cm⁻¹, 87% on Al) those are 1.31 and 5.1.", "Modes with a negative Grüneisen parameter, which stiffen as the crystal swells, take 4.1 × 10⁻⁶/K from the mean coefficient, which is 64% of what the rest adds. They lie at 69 cm⁻¹ on average, with 83% of their kinetic energy on Sb.", "Zero-point motion changes the static crystal's volume by +0.37%, and warming to 300 K by a further +0.01%. That takes the bulk modulus from the static crystal's 51.6 GPa to 51.1. The heat capacity at 300 K is 22.7 J/(K·mol of atoms) at constant volume, and 22.8 at constant pressure."]}, "run_times": {"this_calculation": ["The learned potential PET-OMAD, relaxation (2 atoms): 10 s on 4 vCPUs (AMD EPYC).", "The learned potential PET-OMAD, relaxation, and quasi-harmonic phonons in supercells (2-atom unit cell): 22 s on 4 vCPUs (AMD EPYC).", "Together these used 2.1 vCPU-minutes."]}}